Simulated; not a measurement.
{"material": "amorphous Sb₄₃Ge₁₁Se₂₅Te₂₁", "nominal_atomic_percent": {"Ge": 11.0, "Sb": 43.0, "Se": 25.0, "Te": 21.0}, "how_its_cells_were_made": "A learned potential (a NEP) cooled 6 melts of about 100 atoms (starting temperature 1200 K) at 0.7 to 6.3 K/ps, under 0.3 GPa, and another, PET-MAD, annealed them. VASP, in r²SCAN+rVV10 without spin, then relaxed each glass's atoms and volume at 0 K. The melts were cooled under a load, which was chosen to bring six trial glasses near their measured densities. So fast a quench leaves more disorder than a real glass has, and the composition may really crystallise or unmix.", "cell": "Number 2 of 6. One cell's values scatter about the glass's.", "atoms_in_the_cell": {"Ge": 11, "Sb": 44, "Se": 25, "Te": 21}, "structure": {"method": "A learned potential's quench, last relaxed in r²SCAN+rVV10 by our DFT code.", "cubic_cell_side_angstrom": 14.757, "positions_angstrom": {"Ge": [[8.89, 12.43, 2.65], [8.67, 1.06, 11.98], [6.52, 6.8, 12.24], [6.42, 5.96, 8.48], [3.74, 1.34, 1.43], [13.09, 7.16, 13.21], [3.38, 4.38, 8.87], [6.44, 12.18, 10.53], [8.18, 10.36, 11.0], [11.05, 11.33, 14.6], [3.52, 9.4, 4.1]], "Sb": [[0.3, 7.83, 1.97], [8.03, 2.38, 0.76], [13.26, 4.9, 10.61], [2.47, 10.54, 9.24], [12.97, 0.29, 12.17], [9.03, 8.19, 2.56], [6.46, 10.38, 5.2], [3.58, 5.91, 2.62], [1.03, 14.49, 8.47], [8.19, 4.72, 12.22], [11.14, 8.56, 8.27], [8.34, 14.04, 10.0], [0.37, 2.01, 4.07], [14.11, 3.59, 7.13], [4.85, 11.92, 8.39], [6.9, 14.46, 3.84], [3.54, 9.02, 11.42], [4.56, 10.79, 13.57], [3.66, 12.63, 1.77], [9.99, 0.57, 14.28], [12.05, 14.15, 2.1], [1.46, 8.69, 14.17], [7.63, 12.97, 6.27], [2.16, 6.69, 9.56], [13.56, 12.17, 6.61], [9.44, 4.87, 0.1], [14.08, 11.12, 2.55], [2.22, 14.51, 12.7], [5.4, 5.89, 5.96], [11.16, 3.62, 2.73], [3.97, 1.19, 10.87], [5.96, 8.16, 10.02], [7.37, 9.14, 13.28], [6.57, 2.48, 13.01], [5.43, 1.76, 5.34], [10.48, 5.4, 4.99], [5.08, 4.63, 0.44], [10.67, 12.31, 9.27], [8.8, 10.22, 8.4], [10.14, 2.79, 10.52], [3.44, 8.31, 7.54], [10.65, 1.1, 6.69], [3.88, 14.63, 8.33], [11.13, 9.3, 5.44]], "Se": [[7.76, 6.01, 1.86], [5.55, 14.74, 0.9], [1.93, 14.58, 1.69], [1.92, 11.25, 3.46], [13.9, 13.42, 3.81], [0.09, 5.67, 12.51], [1.98, 11.28, 14.18], [4.42, 6.32, 13.34], [14.65, 4.48, 4.76], [3.07, 2.97, 14.59], [5.29, 13.03, 12.44], [3.39, 4.24, 6.49], [2.0, 7.95, 5.41], [12.34, 7.1, 4.6], [3.77, 8.37, 1.82], [1.3, 5.47, 1.44], [10.28, 11.39, 11.71], [1.37, 12.55, 6.76], [5.57, 4.05, 9.69], [3.91, 2.7, 3.38], [13.55, 1.1, 5.93], [11.13, 11.19, 2.42], [2.04, 2.72, 9.95], [8.69, 6.13, 8.83], [13.76, 10.01, 5.23]], "Te": [[0.53, 13.05, 10.95], [10.4, 13.03, 5.92], [14.41, 6.49, 8.3], [13.18, 10.44, 8.98], [9.87, 8.67, 14.33], [0.36, 1.86, 12.94], [12.3, 0.99, 9.47], [12.57, 6.91, 1.03], [4.58, 12.96, 4.49], [13.65, 12.97, 0.11], [11.2, 6.69, 11.5], [7.06, 10.35, 2.38], [7.99, 1.37, 8.13], [13.9, 9.56, 12.78], [7.28, 3.84, 5.29], [11.74, 3.0, 12.92], [9.73, 1.56, 3.95], [13.4, 2.12, 1.76], [8.59, 12.79, 14.72], [8.21, 7.88, 5.42], [11.33, 4.3, 7.45]]}}, "density": {"method": "The volume that VASP's r²SCAN+rVV10 gave after the learned potential's quench.", "known_error": "It was about 4% under the measured density in 32 chalcogenide glasses and films.", "g_per_cm3": 5.59}, "thermal_conductivity": {"method": "Calculated by the harmonic theory of Allen and Feldman, in r²SCAN+rVV10 without spin, by our plane-wave PAW DFT code. That relaxed the cell's atoms again at its volume, to 0.003 eV/Å, and found its force constants by perturbation theory, at 300 eV and Γ. They were interpolated to 4×4×4 wavevectors, with the long-ranged forces of the Born charges. A mode's diffusivity sums its couplings to the others by the heat flux, and we gave that sum's delta function a Gaussian's standard deviation of 0.3 meV, which is four spacings of the lower half of the modes. The modes have Bose–Einstein statistics, and the structure is frozen at every temperature. Anharmonicity, the long free paths of sound waves, any electrons' heat and a film's interfaces are left out.", "known_error": "It usually reads low, and it failed its check on changes. For about 35 chalcogenide glasses and films at room temperature, it gave a median of about 0.75 of the measured value, and 0.6 to 1.15 for eight in ten. Most bulk selenides read about 0.7, as did Ge₂Sb₂Te₅, the best-measured film, while one laboratory's films and two Te-rich glasses mostly read high. It followed the changes among bulk Ge–Ga–Se glasses, but among like tellurides it did worse than assuming none. Other temperatures are unchecked, and many such glasses soften or crystallise below 600 K.", "at_300_k_w_per_m_k": 0.156, "along_x_y_and_z_at_300_k_w_per_m_k": [0.147, 0.17, 0.152], "by_temperature_w_per_m_k": {"100 K": 0.146, "150 K": 0.152, "200 K": 0.155, "250 K": 0.156, "300 K": 0.156, "400 K": 0.157, "500 K": 0.157, "600 K": 0.157}}, "dielectric_response": {"method": "Perturbation theory in r²SCAN+rVV10 by our DFT code, on one shifted k-point, with the ions' part from the harmonic modes at Γ. One soft mode can dominate that part in a cell.", "known_error": "These weren't checked against measurements, and defect levels in a quenched cell's gap can inflate them. In 99 chalcogenide cells the electronic constant was a median 6% above that of a method in VASP, and the static one 9%. In this cell, the program warned that the k-points may be too few for this response.", "electronic_dielectric_constant": 17.9, "static_dielectric_constant": 38.9, "mean_born_charges_e": {"Ge": 2.0, "Sb": 1.87, "Se": -2.45, "Te": -2.05}}, "notes_on_the_results": {"remarks": ["1 of the 6 melts showed Bragg peaks at first, and ended amorphous only when cooled again, faster."]}, "run_times": ["r²SCAN+rVV10 relaxation, perturbation theory with a field and Allen–Feldman sums in our DFT code (101 atoms): 3,030 s on 16 vCPUs (AMD EPYC)."]}